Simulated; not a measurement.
{"material": "amorphous Hf₀.₉Ga₀.₁O₁.₄₂N₀.₃₅ on GaP", "family": "amorphous insulators on silicon, germanium and other cubic channels", "design": {"channel": "GaP", "host": "Hf", "guest": "Ga", "share": 0.1, "nitrogen": 0.2}, "what": "one cell of amorphous Hf₀.₉Ga₀.₁O₁.₄₂N₀.₃₅", "formula": "Ga4Hf35N14O55", "method": "Quenched from the melt with the learned potential PET-MAD, which also gave the vibrations, and relaxed with its cell in r²SCAN (our DFT code). The gap with vibrations is from one snapshot, so its difference from the gap at rest is noisy. A gap is at Γ. It passes over one filled level for every 20 anions, and up to as many empty ones that are spread over fewer than ten atoms. The optical permittivity is from r²SCAN in VASP.", "check_against_measurements": {"summary": "This method failed its check, against internal photoemission from one group on 12 channels and photoemission from seven groups on silicon. Between channels, a change in the insulator's conduction edge over the channel's valence edge was 0.68 eV off (root mean square), where 0.5 was allowed and predicting no change gives 0.70. A change of insulator was 0.69 eV off for electrons, against 0.64, and 0.87 for holes, against 0.92. Without silica, both were about twice as far off as predicting no change. Against internal photoemission, the conduction edges of insulators other than silica lay 0.5 eV too low on silicon, on average, and 0.5 eV too high on germanium. Barriers for holes were 0.7 eV too high on average, and Al₂O₃'s and HfO₂'s on silicon 0.9 to 2.3 eV too high. Nine of the alloy channels weren't compared, SiGe among them. The channel's gap, which the barrier for electrons subtracts, is unchecked, as are the density, the permittivity and the bonds.", "properties": {}}, "caveats": ["By our own rule, a cell is partly crystallised if its cations' strongest Bragg peak is over half a perfect crystal's. Glassy ones have 0.15 to 0.4 of it, and some lie between.", "The hybrid's gaps of these glasses can miss those of real films by about 2 eV either way. Silica's is 9.9 eV against a measured 8.9 (Afanas'ev and Stesmans, 2000)."], "quench_ps": 13.8, "partly_crystallised": false, "density_g_cm3": 9.098, "optical_permittivity_zz": 4.808, "gap_ev": {"r2scan": 3.588, "hse06": 4.474, "dielectric_dependent_pbe0": 4.877, "dielectric_dependent_pbe0_with_vibrations": 4.77}, "cations": {"Ga": {"anions_around": 4.0, "median_bond_angstrom": 1.881}, "Hf": {"anions_around": 6.371, "median_bond_angstrom": 2.123}}, "largest_force_left_ev_angstrom": 0.013, "structure_from_learned_potential": {"lattice_angstrom": [[11.118, 0.0, 0.0], [0.0, 11.118, 0.0], [0.0, 0.0, 11.118]], "sites_fractional": [["Hf", 0.3911, 0.3895, 0.6619], ["O", 0.6258, 0.8797, 0.3841], ["N", 0.0337, 0.4885, 0.5006], ["Hf", 0.9572, 0.6663, 0.8574], ["Hf", 0.2071, 0.302, 0.1914], ["Hf", 0.4844, 0.5255, 0.4223], ["O", 0.899, 0.5517, 0.2668], ["Hf", 0.6996, 0.4163, 0.6082], ["Hf", 0.8716, 0.1535, 0.3024], ["O", 0.4823, 0.0808, 0.4489], ["Hf", 0.597, 0.2109, 0.3636], ["N", 0.439, 0.7247, 0.4708], ["O", 0.5065, 0.0575, 0.9457], ["Hf", 0.3042, 0.5952, 0.147], ["Hf", 0.2576, 0.9045, 0.7655], ["Hf", 0.4635, 0.6917, 0.6597], ["Hf", 0.2494, 0.6402, 0.8408], ["O", 0.9157, 0.7447, 0.4461], ["Hf", 0.3118, 0.1486, 0.4076], ["O", 0.6633, 0.8733, 0.9267], ["O", 0.0983, 0.5625, 0.7761], ["O", 0.2332, 0.1259, 0.2135], ["O", 0.4646, 0.2524, 0.7764], ["Hf", 0.4271, 0.4131, 0.9336], ["O", 0.421, 0.2372, 0.2818], ["O", 0.0965, 0.8573, 0.1911], ["Ga", 0.8434, 0.4249, 0.3631], ["O", 0.5804, 0.0728, 0.6828], ["O", 0.6095, 0.7627, 0.1133], ["N", 0.5842, 0.6048, 0.2973], ["N", 0.9684, 0.6996, 0.0592], ["O", 0.0172, 0.2417, 0.8899], ["O", 0.7688, 0.2654, 0.9282], ["O", 0.1274, 0.7813, 0.8614], ["Hf", 0.7632, 0.86, 0.7629], ["O", 0.5607, 0.3572, 0.4781], ["O", 0.4034, 0.5584, 0.7823], ["N", 0.7359, 0.4754, 0.0763], ["O", 0.8654, 0.1877, 0.1215], ["Hf", 0.7946, 0.8008, 0.053], ["O", 0.141, 0.9142, 0.6103], ["O", 0.603, 0.795, 0.6889], ["N", 0.1304, 0.5689, 0.2241], ["Hf", 0.0549, 0.882, 0.0062], ["Hf", 0.2721, 0.8242, 0.5004], ["O", 0.7702, 0.5306, 0.479], ["N", 0.7651, 0.9335, 0.5922], ["O", 0.5924, 0.4359, 0.834], ["O", 0.3207, 0.4939, 0.5334], ["Ga", 0.4072, 0.1112, 0.6796], ["O", 0.0394, 0.0227, 0.8791], ["O", 0.3535, 0.235, 0.5732], ["Ga", 0.0459, 0.0164, 0.5133], ["O", 0.545, 0.5327, 0.6077], ["O", 0.3522, 0.5018, 0.2958], ["Hf", 0.9093, 0.6059, 0.5647], ["N", 0.2369, 0.5309, 0.9831], ["O", 0.2839, 0.3737, 0.8104], ["O", 0.5509, 0.2808, 0.0059], ["O", 0.8325, 0.8057, 0.2372], ["N", 0.389, 0.9337, 0.6332], ["O", 0.771, 0.655, 0.9048], ["Hf", 0.2648, 0.927, 0.1902], ["N", 0.7345, 0.1012, 0.4245], ["O", 0.9762, 0.2906, 0.3393], ["O", 0.2802, 0.9606, 0.3788], ["O", 0.1512, 0.1479, 0.4955], ["O", 0.2028, 0.3332, 0.3717], ["Hf", 0.4505, 0.1571, 0.1078], ["Hf", 0.1116, 0.4021, 0.8767], ["Hf", 0.618, 0.1807, 0.8432], ["Hf", 0.1854, 0.5244, 0.4041], ["N", 0.3573, 0.7641, 0.1839], ["O", 0.7028, 0.2623, 0.6993], ["Hf", 0.7141, 0.2942, 0.1112], ["Hf", 0.7857, 0.1243, 0.6069], ["O", 0.8213, 0.5044, 0.7111], ["Hf", 0.4976, 0.8787, 0.9962], ["O", 0.7757, 0.0567, 0.8181], ["Hf", 0.0002, 0.7261, 0.2773], ["O", 0.2635, 0.0864, 0.7746], ["O", 0.8979, 0.8397, 0.8909], ["O", 0.6137, 0.1512, 0.1849], ["Hf", 0.986, 0.5173, 0.1144], ["Hf", 0.8931, 0.1156, 0.9511], ["O", 0.1575, 0.7129, 0.4147], ["Hf", 0.5176, 0.771, 0.2893], ["O", 0.948, 0.4861, 0.9274], ["N", 0.7369, 0.3173, 0.2923], ["O", 0.8436, 0.3138, 0.5312], ["O", 0.4695, 0.5362, 0.0614], ["O", 0.278, 0.7296, 0.6695], ["O", 0.445, 0.9774, 0.1511], ["O", 0.8927, 0.9657, 0.0645], ["Hf", 0.8102, 0.8962, 0.4117], ["O", 0.3322, 0.2987, 0.058], ["O", 0.098, 0.3235, 0.6952], ["O", 0.8933, 0.7319, 0.6971], ["Hf", 0.5653, 0.9434, 0.5506], ["Hf", 0.7557, 0.4733, 0.8919], ["Ga", 0.617, 0.5741, 0.1379], ["N", 0.9659, 0.1227, 0.6259], ["N", 0.958, 0.9998, 0.3717], ["O", 0.0802, 0.3583, 0.0803], ["Hf", 0.0925, 0.1489, 0.7526], ["O", 0.3835, 0.8001, 0.8721], ["O", 0.2288, 0.9434, 0.0133], ["Hf", 0.0334, 0.3002, 0.5211]]}, "structure_after_r2scan": {"lattice_angstrom": [[11.598, 0.524, 0.064], [0.524, 11.1, -0.127], [0.064, -0.127, 10.803]], "sites_fractional": [["Hf", 0.3947, 0.3733, 0.6414], ["O", 0.6251, 0.8673, 0.3999], ["N", 0.0334, 0.4839, 0.5005], ["Hf", 0.9621, 0.6657, 0.8655], ["Hf", 0.2215, 0.2972, 0.198], ["Hf", 0.4754, 0.5241, 0.4201], ["O", 0.8992, 0.4787, 0.2579], ["Hf", 0.6998, 0.4349, 0.6274], ["Hf", 0.9057, 0.1001, 0.2658], ["O", 0.4915, 0.0767, 0.4506], ["Hf", 0.5886, 0.206, 0.3597], ["N", 0.4321, 0.7224, 0.4795], ["O", 0.5189, 0.0689, 0.9384], ["Hf", 0.2968, 0.6084, 0.1526], ["Hf", 0.2575, 0.8935, 0.801], ["Hf", 0.4722, 0.7001, 0.6813], ["Hf", 0.235, 0.6009, 0.8036], ["O", 0.9006, 0.7315, 0.4331], ["Hf", 0.3178, 0.1352, 0.414], ["O", 0.6781, 0.8829, 0.9357], ["O", 0.0773, 0.5477, 0.7618], ["O", 0.2316, 0.1224, 0.2188], ["O", 0.472, 0.2981, 0.7904], ["Hf", 0.4079, 0.4242, 0.9334], ["O", 0.4103, 0.2264, 0.2812], ["O", 0.1211, 0.852, 0.1808], ["Ga", 0.7951, 0.4251, 0.3643], ["O", 0.5525, 0.0798, 0.702], ["O", 0.6066, 0.762, 0.1101], ["N", 0.5683, 0.6086, 0.2998], ["N", 0.9682, 0.7023, 0.075], ["O", 0.0132, 0.2333, 0.8795], ["O", 0.7684, 0.2788, 0.9177], ["O", 0.1258, 0.7612, 0.8597], ["Hf", 0.7682, 0.873, 0.766], ["O", 0.5107, 0.3445, 0.4932], ["O", 0.4129, 0.5539, 0.7865], ["N", 0.717, 0.4878, 0.0724], ["O", 0.8478, 0.2118, 0.1213], ["Hf", 0.7869, 0.7812, 0.0558], ["O", 0.1495, 0.9336, 0.6335], ["O", 0.6153, 0.7964, 0.6953], ["N", 0.1258, 0.5843, 0.2395], ["Hf", 0.0543, 0.8795, 0.005], ["Hf", 0.2754, 0.8271, 0.513], ["O", 0.7615, 0.5458, 0.4886], ["N", 0.752, 0.9547, 0.5946], ["O", 0.6368, 0.4617, 0.801], ["O", 0.3117, 0.5093, 0.5474], ["Ga", 0.3904, 0.0897, 0.6991], ["O", 0.0374, 0.0095, 0.8623], ["O", 0.3411, 0.2147, 0.5913], ["Ga", 0.0536, 0.0073, 0.5012], ["O", 0.5497, 0.545, 0.5956], ["O", 0.341, 0.4985, 0.2988], ["Hf", 0.9042, 0.6008, 0.5648], ["N", 0.2443, 0.5495, 0.9811], ["O", 0.2677, 0.3997, 0.7954], ["O", 0.5542, 0.2947, 0.0028], ["O", 0.8258, 0.8414, 0.2268], ["N", 0.3906, 0.9239, 0.6398], ["O", 0.7874, 0.6572, 0.909], ["Hf", 0.2708, 0.9316, 0.1786], ["N", 0.759, 0.0972, 0.3864], ["O", 0.9968, 0.2195, 0.3313], ["O", 0.2984, 0.9512, 0.3773], ["O", 0.1589, 0.1299, 0.4999], ["O", 0.1965, 0.3304, 0.3833], ["Hf", 0.4629, 0.1638, 0.0961], ["Hf", 0.1006, 0.384, 0.858], ["Hf", 0.6219, 0.1942, 0.8358], ["Hf", 0.1796, 0.5298, 0.4183], ["N", 0.3631, 0.7683, 0.1882], ["O", 0.6896, 0.256, 0.6701], ["Hf", 0.6973, 0.3133, 0.1181], ["Hf", 0.7965, 0.1365, 0.5727], ["O", 0.8406, 0.4961, 0.7096], ["Hf", 0.5149, 0.8868, 0.9903], ["O", 0.7756, 0.0626, 0.8297], ["Hf", 0.0145, 0.7599, 0.2849], ["O", 0.2612, 0.0831, 0.7992], ["O", 0.8936, 0.8503, 0.9148], ["O", 0.614, 0.1542, 0.1802], ["Hf", 0.0037, 0.5148, 0.1298], ["Hf", 0.8963, 0.1297, 0.948], ["O", 0.1555, 0.7237, 0.4362], ["Hf", 0.5029, 0.7758, 0.3095], ["O", 0.9577, 0.4859, 0.9384], ["N", 0.668, 0.3541, 0.304], ["O", 0.8418, 0.3216, 0.5061], ["O", 0.4574, 0.5373, 0.0669], ["O", 0.2875, 0.7341, 0.6873], ["O", 0.4368, 0.9859, 0.1355], ["O", 0.9518, 0.0152, 0.0907], ["Hf", 0.7969, 0.8935, 0.4112], ["O", 0.3365, 0.2986, 0.0522], ["O", 0.0968, 0.3016, 0.6861], ["O", 0.8939, 0.738, 0.7031], ["Hf", 0.5622, 0.9419, 0.5695], ["Hf", 0.776, 0.4713, 0.8971], ["Ga", 0.5945, 0.5852, 0.1326], ["N", 0.9636, 0.1228, 0.6051], ["N", 0.9774, 0.945, 0.3691], ["O", 0.1041, 0.357, 0.0767], ["Hf", 0.0928, 0.1233, 0.7324], ["O", 0.4174, 0.8124, 0.865], ["O", 0.227, 0.9285, 0.9927], ["Hf", 0.034, 0.2944, 0.4994]]}, "run_times": ["r²SCAN and HSE06 on the channel's crystal in our DFT code (8 atoms): 15 s on 16 vCPUs (AMD EPYC).", "melt, quench and vibrations of the glass with PET-MAD, 6 runs (108 atoms): 1,229 to 2,431 s each on 4 vCPUs (AMD EPYC, Intel Xeon).", "r²SCAN relaxation of the glass in our DFT code, 6 runs (108 atoms): 190 to 1,023 s each on 16 vCPUs (AMD EPYC, Intel Xeon).", "levels of the glass in our DFT code, once with HSE06 and twice with dielectric-dependent PBE0, 6 runs (108 atoms): 527 to 1,532 s each on 16 vCPUs (AMD EPYC, Intel Xeon).", "melt and quench of the insulator on the channel with PET-MAD, 10 runs (218 atoms): 523 to 1,389 s each on 16 vCPUs (AMD EPYC, Intel Xeon).", "r²SCAN relaxation of the stack in our DFT code, 10 runs (218 atoms): 159 to 808 s each on 16 vCPUs (Intel Xeon)."]}